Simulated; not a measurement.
{"formula": "MgPd6As", "space_group": "P4/mmm", "property": "optical response and colour of a metal", "method": {"name": "r²SCAN", "program": "dft", "known_error": "In our tests on 21 metals, its reflectance near 633 nm missed the measured one by 4 percentage points in the median, but by 19 to 28 in copper, TiN and AuAl₂, and in an earlier test by 38 in VN."}, "notes": ["The spectrum is that of independent particles, without local fields or spin–orbit coupling. The free electrons' damping isn't calculated, but taken as 0.1 eV. The transitions between bands are smeared by 0.1 eV, and their lifetimes, which would smooth peaks and dips, are left out.", "A reflectance is a flat surface's at normal incidence, and the colour is that of its mirror reflection in daylight. They and ε are means over polarisations. The film is free-standing and has that mean ε, and the sunlight is AM1.5G. The sphere is far smaller than the wavelength, and a value for a range is a mean over photon energy.", "The lowest plasmon is taken as the first energy at which ε₁ rises through zero with an ε₂ under 2, or under 5 if that zero is sharp."], "values": {"unscreened_plasma_energy_of_free_electrons_eV": 4.08, "least_unscreened_plasma_energy_over_polarisations_eV": 3.93, "polarisation_of_plasmon_and_onset": "none, as they are those of the mean ε", "lowest_plasmon_eV": null, "interband_onset_eV": null, "reflectance_percent": {"450 nm": 65, "550 nm": 64, "633 nm": 63, "650 nm": 63}, "permittivity_at_633_nm": {"ε1": -4.4, "ε2": 32}, "interband_ε2": {"0.5 eV": 40, "0.75 eV": 45, "1 eV": 48, "1.25 eV": 36, "1.5 eV": 32, "2 eV": 31, "3 eV": 13, "5 eV": 6.1}, "plasmonic_quality_−ε1/ε2_at_633_nm": 0.14, "colour_CIELAB": {"L*": 84, "a*": -1, "b*": 0, "C*": 1}, "sunlight_absorbed_by_an_opaque_piece_percent": 37, "daylight_through_a_10_nm_film_percent": 15, "width_of_hyperbolic_range_eV": 0.0, "absorption_of_a_small_sphere_in_water_um2_per_um3": {"400 to 700 nm": 12, "700 to 1350 nm": 3.8}, "mean_interband_ε2_from_800_to_2500_nm": 41}, "structure": {"cell": {"a": 3.909, "c": 7.904}, "sites": [["Mg", "1a", 0, 0, 0], ["Pd", "1c", 0.5, 0.5, 0], ["Pd", "1d", 0.5, 0.5, 0.5], ["Pd", "4i", 0, 0.5, 0.2538], ["As", "1b", 0, 0, 0.5]], "relaxed_in": "r²SCAN", "starting_structure": "a calculated one from the Alexandria database"}, "ground_state": {"method": "r²SCAN", "program": "dft", "energy_above_hull_meV_per_atom": 111, "magnetic_order": "none"}, "notes_on_the_results": {"notes": ["The free electrons' plasma energy is 4.08 eV (3.9 across c and 4.4 along c). The mean ε₁ first rises through zero at 0.57 eV, but with an ε₂ of 52 that is too damped to count as a plasmon. The mean ε has no plasmon up to 24 eV.", "Up to 8 eV, the mean ε₂ of the transitions between bands has a local peak of 49 at 0.9 eV. It is already over 1 at 0.3 eV, the lowest energy that is looked at, so no onset is given.", "At 633 nm, by axis, ε is −6.9 + 35i across c and 0.40 + 26i along c. Depending on the polarisation, it reflects 66% across c and 57% along c, a contrast of 8 points by the unrounded values.", "The absorption of a small sphere of it in water has no strong, clear peak between 0.5 and 5 eV, but rises to 82 μm² per μm³ by 5 eV. The sphere's plasmon needs ε₁ near −3.5 and a small ε₂.", "From 1.16 eV to 1.82 eV, ε₁ is negative for one polarisation and positive for another, and that is the widest of several such stretches. But to count as hyperbolic it has to be larger in size than ε₂ in both, and no such range is 0.05 eV wide. Within that stretch it comes nearest at 1.29 eV, where ε is 3.9 + 33i across c and −4.5 + 39i along c."]}, "run_times": {"this_property": ["r²SCAN single point with independent-particle optics (8 atoms, 486 k-points, 136 bands, k·p interpolation between the k-points): 90 s on 4 vCPUs (Intel Xeon)."]}}